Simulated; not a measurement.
{"what": "Decomposition of CH3CH2C(O)CHCHCCH in the gas", "formula": "C7H8O", "about": "The first step by which one uncharged molecule falls into two, in the gas, which competes with atomic layer deposition. Routes of several steps, chains of radicals, reactions between molecules and those on surfaces weren't searched, and any of them can be far faster. The molecule is a precursor, a co-reactant or a possible by-product of a cycle that deposits a conductor, and may never have been made. Formulas show which atoms are joined, and no multiple bonds.", "method": {"program": "The DFT code, in Gaussian basis sets, with all electrons and scalar relativity (X2C), but for the values that are marked as in plane waves.", "search": "The learned potential OrbMol-v2 searched each species' shapes, conformers and spins. It also ranked the breaking of every bond outside a ring, and the usual eliminations, in which an atom or group moves through a ring of up to six to another that then leaves. It sought the saddles of up to six with low products. DFT followed the loss of each ligand from a metal, and what the potential found likeliest of the rest. Retro-ene steps, those that break two bonds of a ring, and most within one alkyl group weren't searched.", "structures": "The lowest few forms of each low spin, and the saddles, were relaxed in PBE0-D3(BJ), which also gave the harmonic vibrations. That used x2c-TZVPPall on C and H, and the energies' basis on other atoms.", "energies": "Single points on those structures, each with a search for lower electronic states, in x2c-TZVPPall (quadruple zeta from K on) with added diffuse functions, and with no counterpoise correction. Open shells are unrestricted, and so is a singlet where that lowers it. Each species has the spin that is lowest in ωB97M-V, which is the main method, and a saddle has the molecule's. ωB97M(2) is a double hybrid, which can fail badly for a partly filled d shell.", "CCSD(T)": "On restricted Hartree–Fock orbitals, in x2c-TZVPPall, plus MP2's change on going to x2c-QZVPPall with added diffuse functions. Hf to Hg instead have cc-pwCVTZ-PP and cc-pwCVQZ-PP, with core potentials. The valence is correlated, with any shells just under it. It isn't extrapolated to a complete basis.", "plane_waves": "Four functionals that are used on metals' surfaces are shown for comparison, and enter no rate. They are PAW single points on the same structures and spins, with 10 Å or more between periodic images, and cutoffs centred on 510 or 570 eV. RPBE has no dispersion, and optB88-vdW is close kin to rev-vdW-DF2, so their agreement shows little.", "thermal_terms": "An ideal gas of rigid rotors with unscaled harmonic vibrations, in one conformer. The entropy of modes under about 100 cm⁻¹ is damped by Grimme's formula. All the methods share these terms, and the spin–orbit shift.", "charges_and_bond_orders": "Intrinsic charges come from the DFT code's own form of intrinsic atomic orbitals, and bond orders are Wiberg–Mayer indices in similar orbitals.", "rates": "A channel with a saddle has transition-state theory's rate, with no tunnelling. One without is a rough ceiling, as no path was calculated: the equilibrium constant, times the rate at which its products would rejoin at every collision of hard spheres 5 Å across. That ceiling and kT/h cap every channel. A barrier to rejoining, a change of spin or the need to line up can make the real rate lower by powers of ten. Each is then slowed to 100 Pa of N2 by Lindemann and Hinshelwood's formula, with strong collisions and harmonic states. They're forward rates alone, and an error of 10 kJ/mol changes one 8-fold at 300 °C. The shared entropies' error can be tenfold too, and isn't in the spread."}, "check_against_measurements": "On 36 measured main-group bond enthalpies (nearly all to H, halogens or alkyls, and none of them to Ga or In), ωB97M-V is off by a mean of 10 kJ/mol (3.1%), and passes the marks that were set beforehand. Against 5 measured rates of silanes' and aluminium alkyls' eliminations at high pressure, the rates were off by a mean factor of 18.1 in ωB97M-V, 19.8 in PBE0-D3(BJ) and 86.0 in r²SCAN-D4. As free-energy barriers, in ωB97M-V, 8 differences between them of over 0.2 eV (0.68 on average) were 29% off, and 100% had the right sign. So ωB97M-V missed our pass mark (tenfold, with differences under 50% off and 85% right in sign). No transition metal's rate was checked, nor the slowing at low pressure.", "searched": {"starts_of_the_molecule": 44, "channels_ranked_by_the_learned_potential": 12, "saddles_sought": 0, "saddles_that_it_found": 0}, "doubts": ["A molecule with a ring or a multiple bond often falls apart fastest by a shift of hydrogen, a retro-ene step or its ring's opening, which the total lacks."], "channels": [{"reaction": "CH3CH2C(O)CHCHCCH → CHCCHCHCO + C2H5", "how": "a covalent bond breaks", "products_less_the_molecule": {"enthalpy_at_298_K_kJ_per_mol": {"ωB97M-V": 314.3, "PBE0-D3(BJ)": 298.3, "r²SCAN-D4": 274.7, "ωB97M(2)": 325.0, "CCSD(T)": 326.5}, "agreement": "They agree on its sign, and span 52 kJ/mol, or 16% of ωB97M-V's.", "the_same_in_plane_waves": {"rev-vdW-DF2": 295.0, "r²SCAN+rVV10": 277.0, "optB88-vdW": 290.4, "RPBE": 256.1}, "PBE0-D3(BJ)_entropy_at_298_K_and_1_bar_J_per_mol_K": 202}, "ceiling_on_the_forward_rate_at_300_°C": {"log10_per_s_in_100_Pa_of_N2": {"ωB97M-V": -8.0, "PBE0-D3(BJ)": -6.5, "r²SCAN-D4": -4.4, "ωB97M(2)": -9.0, "CCSD(T)": -9.1}, "in_ωB97M-V": {"at_high_pressure": {"log10_per_s": -8.0, "Arrhenius_energy_kJ_per_mol": 316, "log10_of_the_prefactor_per_s": 20.8}, "log10_of_the_share_of_10_Pa_of_this_reactant_that_this_step_alone_would_split_at_equilibrium": -6.9}}}, {"reaction": "CH3CH2C(O)CHCHCCH → CH2C(O)CHCHCCH + CH3", "how": "a covalent bond breaks", "products_less_the_molecule": {"enthalpy_at_298_K_kJ_per_mol": {"ωB97M-V": 352.5, "PBE0-D3(BJ)": 341.5, "r²SCAN-D4": 314.6, "ωB97M(2)": 358.6, "CCSD(T)": 349.6}, "agreement": "They agree on its sign, and span 44 kJ/mol, or 12% of ωB97M-V's.", "the_same_in_plane_waves": {"rev-vdW-DF2": 340.0, "r²SCAN+rVV10": 316.5, "optB88-vdW": 331.4, "RPBE": 306.9}, "PBE0-D3(BJ)_entropy_at_298_K_and_1_bar_J_per_mol_K": 166}, "ceiling_on_the_forward_rate_at_300_°C": {"log10_per_s_in_100_Pa_of_N2": {"ωB97M-V": -13.2, "PBE0-D3(BJ)": -12.2, "r²SCAN-D4": -9.7, "ωB97M(2)": -13.7, "CCSD(T)": -12.9}, "in_ωB97M-V": {"at_high_pressure": {"log10_per_s": -13.2, "Arrhenius_energy_kJ_per_mol": 356, "log10_of_the_prefactor_per_s": 19.2}, "log10_of_the_share_of_10_Pa_of_this_reactant_that_this_step_alone_would_split_at_equilibrium": -9.6}}}], "these_channels_together": {"conditions": "10 Pa of the vapour in 100 Pa of N2. In ωB97M-V at 300 °C the fastest is CH3CH2C(O)CHCHCCH → CHCCHCHCO + C2H5, which has only a ceiling. It's for single molecules, with no oligomer counted.", "fastest_of_them_at_300_°C": "the same in every method", "log10_of_the_ceiling_on_the_forward_rate_per_s": {"100 °C": {"ωB97M-V": -23.4, "PBE0-D3(BJ)": -21.2, "r²SCAN-D4": -17.9, "ωB97M(2)": -24.9, "CCSD(T)": -25.1}, "200 °C": {"ωB97M-V": -14.1, "PBE0-D3(BJ)": -12.3, "r²SCAN-D4": -9.7, "ωB97M(2)": -15.3, "CCSD(T)": -15.4}, "300 °C": {"ωB97M-V": -8.0, "PBE0-D3(BJ)": -6.5, "r²SCAN-D4": -4.4, "ωB97M(2)": -9.0, "CCSD(T)": -9.1}, "400 °C": {"ωB97M-V": -3.7, "PBE0-D3(BJ)": -2.5, "r²SCAN-D4": -0.7, "ωB97M(2)": -4.5, "CCSD(T)": -4.7}}, "spread_across_methods_in_powers_of_ten": {"100 °C": 7.3, "200 °C": 5.7, "300 °C": 4.7, "400 °C": 4.0}, "°C_at_which_the_ceiling_on_the_forward_rate_reaches_0.01_per_s": {"ωB97M-V": 450, "PBE0-D3(BJ)": 415, "r²SCAN-D4": 360, "ωB97M(2)": 475, "CCSD(T)": 480}, "°C_at_which_CH3CH2C(O)CHCHCCH → CHCCHCHCO + C2H5_alone_would_split_1%_of_10_Pa_of_its_reactant_at_equilibrium": {"ωB97M-V": 595, "PBE0-D3(BJ)": 550, "r²SCAN-D4": 485, "ωB97M(2)": 625, "CCSD(T)": 630}}, "species": [{"species": "CH3CH2C(O)CHCHCCH", "spin_in_ωB97M-V": "singlet", "in_PBE0-D3(BJ)": {"bond_lengths_Å": {"C–H": [1.06, 1.08, 1.09, 1.1], "C–C": [1.2, 1.34, 1.41, 1.48, 1.51], "C–O": [1.21]}, "dipole_moment_D": 2.67, "highest_filled_level_eV": -7.41, "orbital_gap_eV": 5.16, "zero_point_energy_kJ_per_mol": 335.2, "entropy_at_298_K_J_per_mol_K": 383, "atoms_Å": "C 0.000 0.000 0.000; H 0.580 -0.304 -0.838; C -0.652 0.350 0.949; C -1.435 0.730 2.058; H -2.199 0.036 2.401; C -1.305 1.886 2.717; H -0.561 2.616 2.419; C -2.179 2.195 3.874; O -3.029 1.422 4.258; C -1.939 3.527 4.536; H -0.882 3.559 4.829; H -2.035 4.297 3.760; C -2.851 3.802 5.710; H -2.635 4.776 6.149; H -2.732 3.040 6.480; H -3.897 3.785 5.401"}}, {"species": "C2H5", "spin_in_ωB97M-V": "doublet", "in_PBE0-D3(BJ)": {"bond_lengths_Å": {"C–H": [1.08, 1.09, 1.1], "C–C": [1.48]}, "atoms_Å": "C 0.000 0.000 0.000; H -0.534 0.409 0.847; H -0.582 -0.301 -0.861; C 1.445 -0.302 0.085; H 1.968 0.394 0.744; H 1.925 -0.270 -0.895; H 1.629 -1.309 0.488"}}, {"species": "CHCCHCHCO", "spin_in_ωB97M-V": "doublet", "in_PBE0-D3(BJ)": {"bond_lengths_Å": {"C–H": [1.06, 1.08], "C–C": [1.21, 1.33, 1.38, 1.42], "C–O": [1.15]}, "atoms_Å": "C 0.000 0.000 0.000; H 0.844 0.468 -0.445; C -0.959 -0.542 0.508; C -2.062 -1.142 1.086; H -2.028 -2.199 1.313; C -3.260 -0.447 1.409; H -4.096 -0.965 1.862; C -3.464 0.850 1.196; O -3.660 1.974 1.019"}}, {"species": "CH3", "spin_in_ωB97M-V": "doublet", "in_PBE0-D3(BJ)": {"bond_lengths_Å": {"C–H": [1.08]}, "atoms_Å": "C 0.000 0.000 0.000; H 0.208 0.568 0.894; H -0.318 -1.029 0.076; H 0.110 0.460 -0.970"}}, {"species": "CH2C(O)CHCHCCH", "spin_in_ωB97M-V": "doublet", "in_PBE0-D3(BJ)": {"bond_lengths_Å": {"C–H": [1.06, 1.08, 1.09], "C–C": [1.2, 1.34, 1.41, 1.43, 1.48], "C–O": [1.23]}, "atoms_Å": "C 0.000 0.000 0.000; H -0.757 -0.176 -0.726; C 0.852 0.202 0.826; C 1.874 0.425 1.770; H 2.889 0.149 1.493; C 1.680 0.953 2.984; H 0.687 1.244 3.307; C 2.815 1.150 3.911; C 2.528 1.720 5.192; H 1.524 2.000 5.481; H 3.345 1.873 5.884; O 3.968 0.840 3.604"}}], "relaxed_again_in_plane_waves": {"method": "From the same search, relaxed in rev-vdW-DF2 with the spin held, and with vibrations by finite differences. Its entropy is harmonic, at 1 bar, with softer modes raised to 50 cm⁻¹.", "species": [{"species": "CH3CH2C(O)CHCHCCH", "in_rev-vdW-DF2": {"spin": "singlet", "entropy_at_298_K_J_per_mol_K": 394, "wavenumbers_cm⁻¹_(imaginary_as_negative)": "52 101 111 128 203 219 294 364 395 507 537 611 620 650 768 848 858 960 980 988 1046 1050 1109 1232 1244 1278 1328 1369 1396 1442 1450 1585 1684 2124 2913 2936 2962 3030 3031 3036 3078 3382"}}]}, "run_times": ["search over shapes, conformers and spins, with the learned potential OrbMol-v2, 5 runs (4 to 16 atoms): 16 to 68 s each on 4 vCPUs (AMD EPYC, Intel Xeon).", "rev-vdW-DF2 relaxations and vibrations in plane waves, in the DFT code, in which at least one calculation stopped for want of memory (16 atoms): 383 s on 8 vCPUs (AMD EPYC).", "rev-vdW-DF2 relaxations and vibrations in plane waves, in the DFT code (16 atoms): 917 s on 16 vCPUs (AMD EPYC).", "single points in four functionals in plane waves, in the DFT code, in which at least one calculation stopped for want of memory, 3 runs (12 atoms): 29 to 76 s each on 8 vCPUs (AMD EPYC).", "single points in four functionals in plane waves, in the DFT code, 3 runs (12 to 16 atoms): 110 to 188 s each on 16 vCPUs (AMD EPYC).", "PBE0-D3(BJ) relaxations and vibrations, in the DFT code (16 atoms): 95 s on 8 vCPUs (AMD EPYC).", "single points in four functionals, with PBE0's charges and bond orders, in the DFT code (16 atoms): 50 s on 8 vCPUs (AMD EPYC).", "survey of the ways to fall apart, with the learned potential OrbMol-v2 (16 atoms): 51 s on 4 vCPUs (AMD EPYC).", "CCSD(T) in a triple-zeta basis, and MP2 in a quadruple-zeta one, in the DFT code, 2 runs (12 to 16 atoms): 132 to 291 s each on 16 vCPUs (AMD EPYC).", "PBE0-D3(BJ) relaxations and vibrations, in the DFT code, 4 runs (4 to 12 atoms): 8 to 135 s each on 4 vCPUs (AMD EPYC).", "single points in four functionals, with PBE0's charges and bond orders, in the DFT code, 4 runs (4 to 12 atoms): 8 to 96 s each on 4 vCPUs (AMD EPYC).", "CCSD(T) in a triple-zeta basis, and MP2 in a quadruple-zeta one, in the DFT code, 2 runs (4 to 7 atoms): 4 to 9 s each on 4 vCPUs (AMD EPYC).", "single points in four functionals in plane waves, in the DFT code, 3 runs (4 to 9 atoms): 59 to 109 s each on 8 vCPUs (AMD EPYC).", "CCSD(T) in a triple-zeta basis, and MP2 in a quadruple-zeta one, in the DFT code (9 atoms): 148 s on 8 vCPUs (AMD EPYC)."]}